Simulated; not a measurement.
{"formula": "Mn4GaAlC2", "space_group": "P-6m2", "property": "magnetic ground state among collinear orders", "method": {"name": "r²SCAN", "program": "dft", "known_error": "On metals of V to Ni other than oxides and halides in our tests, it told rightly whether a magnet has a net moment or is an antiferromagnet in 82 of 96, made strong magnets' net moments 14% too large on average, and gave moments to 13 of 22 that have no magnetic order. Its competing phases and elements may have used any of our builds. Put on one zero, their energies agreed within 0.13 meV per atom in nine of ten, but about one magnetic run in fifty ended in another state."}, "notes": ["The moments are spins alone, and a site's is that within a sphere whose radius is about 0.4 of its atom's shortest bond.", "A label such as Mn1 counts that element's sites, in the structure's order.", "Plain r²SCAN's moments in the antiferromagnetic metals that we tested were about right where the measured ones are large, but 1 to 2 μB too high where those are about 2 μB or less. Plain r²SCAN also gives moments, small or large, to many metals that have no magnetic order."], "caution": "Some of these results are doubtful; see the notes after them.", "structure": {"cell": {"a": 2.866, "c": 12.692}, "sites": [["Mn", "2g", 0, 0, 0.3338], ["Mn", "2h", "1/3", "2/3", 0.1632], ["Ga", "1a", 0, 0, 0], ["Al", "1d", "1/3", "2/3", 0.5], ["C", "2i", "2/3", "1/3", 0.2488]], "relaxed_in": "r²SCAN", "starting_structure": "a calculated one, made by putting other elements into a structure from the Materials Project or the Crystallography Open Database and relaxing it with the learned potential PET-OMat"}, "values": {"magnetic_order": "antiferromagnetic", "kind_of_order_is_decided_in_this_method": true, "net_moment_μB_per_formula_unit": 0.0, "site_moments_μB": {"Mn1": [2.32, -2.32], "Mn2": [2.4, -2.4], "C": [0.27, -0.27]}, "list_of_orders": [{"order": "the ground state's order (spins opposed in none of the Mn1–Mn2 pairs at 2.73 Å, all of the Mn2–Mn2 pairs at 4.13 Å and all of the Mn1–Mn1 pairs at 4.20 Å)", "energy_meV_per_magnetic_atom": -27}, {"order": "spins opposed in none of the Mn1–Mn2 pairs at 2.73 Å, none of the Mn2–Mn2 pairs at 4.13 Å and all of the Mn1–Mn1 pairs at 4.20 Å", "energy_meV_per_magnetic_atom": -12.8}, {"order": "spins opposed in none of the Mn1–Mn2 pairs at 2.73 Å, all of the Mn2–Mn2 pairs at 4.13 Å and none of the Mn1–Mn1 pairs at 4.20 Å", "energy_meV_per_magnetic_atom": -9.9}, {"order": "parallel spins", "energy_meV_per_magnetic_atom": 0}, {"order": "spins opposed in all of the Mn1–Mn2 pairs at 2.73 Å, all of the Mn2–Mn2 pairs at 4.13 Å and all of the Mn1–Mn1 pairs at 4.20 Å", "energy_meV_per_magnetic_atom": 104}]}, "ground_state": {"method": "r²SCAN", "program": "dft", "energy_above_hull_meV_per_atom": 4}, "notes_on_the_results": {"notes": ["By their coarse meshes of k-points, the list's energies can be several meV off.", "Spins are parallel out to 3.96 Å, and opposed in all of the Mn2–Mn2 pairs at 4.14 Å and in all of the Mn1–Mn1 pairs at 4.22 Å. The spins form (001) layers 2.2 to 4.2 Å apart, two up and two down.", "This is the lowest state found from 24 collinear starts. The list's distances and energies, per Mn, are from rougher runs with fewer k-points, on the structure relaxed from parallel spins. With the two compared states relaxed and with the full k-points, this state lies 26 meV per Mn below parallel spins. The list leaves out further states, from +50 up."]}}